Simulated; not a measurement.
{"formula": "YMnNi4", "space_group": "Cmmm", "property": "magnetic moments under pressure", "method": {"name": "r²SCAN, from cells of slightly less and more volume with the shape and atoms relaxed, at 0 K", "program": "dft", "known_error": "In our tests of r²SCAN on three strongly magnetic metals, the net moment's fall with pressure was within 12% of the measured one in two of them, but three times too small in YFe₂, and in 29 crystals whose d ln m/d ln V was 1 or more, another meta-GGA found no magnetic order in half, and typically differed by a factor of two in the rest."}, "notes": ["The remaining notes are on the crystal's structure and ground state.", "r²SCAN can give a metal moments that are too large, or that the real one lacks, and can choose the wrong order."], "structure": {"cell": {"a": 4.922, "b": 8.496, "c": 3.997}, "sites": [["Y", "2a", 0, 0, 0], ["Mn", "2c", 0.5, 0, 0.5], ["Ni", "4f", 0.25, 0.25, 0.5], ["Ni", "4i", 0, 0.3259, 0]], "relaxed_in": "r²SCAN", "starting_structure": "a guess, made by putting other elements into another crystal's structure, and relaxing or resizing it with learned potentials"}, "values": {"log_moment_slope_with_log_volume": 0.62, "hydrostatic_bulk_modulus_GPa": 143}, "ground_state": {"method": "r²SCAN", "program": "dft", "energy_above_hull_meV_per_atom": 6, "magnetic_order": "ferromagnetic"}, "notes_on_the_results": {"notes": ["With 2% less and more volume (steps of 0.02 in ln V), and the shape and atoms relaxed, in the same magnetic order, the pressure changes by +2.99 and −2.73 GPa, which is a bulk modulus of 143 GPa. Each 1% of volume changes a by 0.32%, b by 0.39% and c by 0.29%.", "The integral of the spin density's size, which is 1.05 μB per atom, changes by −1.26% when squeezed and by +1.24% when stretched, so d ln m/d ln V is 0.62. The net moment changes by −0.053 and +0.051 μB per formula unit."]}, "run_times": {"this_property": ["r²SCAN relaxation in a fixed cell, 6 runs (6 atoms, 1,100 k-points, spin-polarised): from 11 s to 23 s (both of those: 1 step) on 16 vCPUs, summing to 95 s."]}}